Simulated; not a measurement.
{"material": "amorphous Ta₃₉Nb₃₁Hf₁₈Ge₁₂ oxide", "nominal_atomic_percent": {"Ge": 3.58, "Hf": 5.37, "Nb": 9.25, "O": 70.15, "Ta": 11.64}, "how_its_cells_were_made": "The learned potential PET-MAD-S 1.6 cooled 6 melts of about 100 atoms (starting temperature 4000 to 4400 K) at 87 to 97 K/ps, with its pressure corrected to DFT's, to 45% of their starting temperature, and then to 300 K in a few ps. VASP, in r²SCAN+rVV10 without spin, then relaxed each glass's atoms and volume at 0 K. Springs kept the hot anions from pairing. So fast a quench leaves more disorder than a real glass has, and the composition may really crystallise or unmix.", "cell": "Number 1 of 6. One cell's values scatter about the glass's.", "atoms_in_the_cell": {"Ge": 4, "Hf": 5, "Nb": 9, "O": 68, "Ta": 11}, "structure": {"method": "A learned potential's quench, last relaxed in r²SCAN+rVV10 by our DFT code.", "cubic_cell_side_angstrom": 11.073, "positions_angstrom": {"Ge": [[10.05, 6.91, 5.32], [7.62, 1.11, 0.28], [0.4, 1.36, 11.04], [6.18, 1.77, 4.07]], "Hf": [[4.84, 9.15, 5.66], [9.59, 1.45, 2.99], [3.55, 10.83, 3.27], [3.92, 1.76, 10.85], [7.87, 8.97, 6.86]], "Nb": [[9.23, 4.19, 4.82], [8.91, 8.82, 0.51], [1.84, 8.01, 7.23], [0.0, 9.43, 9.06], [6.16, 3.58, 7.05], [4.7, 10.28, 8.55], [0.25, 3.18, 7.0], [0.5, 5.05, 2.83], [7.87, 9.07, 3.43]], "O": [[6.16, 9.82, 9.71], [1.69, 3.7, 8.27], [7.81, 4.45, 3.6], [5.47, 2.02, 5.66], [4.27, 6.0, 4.13], [2.0, 1.86, 10.65], [6.07, 9.97, 7.19], [5.59, 5.57, 1.78], [8.95, 10.56, 3.34], [7.89, 7.59, 10.68], [7.62, 7.3, 8.0], [1.14, 7.76, 8.93], [0.32, 5.44, 1.19], [3.94, 10.82, 10.23], [9.49, 9.16, 8.27], [3.19, 5.53, 10.18], [4.07, 3.55, 0.88], [9.07, 5.66, 6.07], [5.89, 5.75, 10.26], [1.62, 1.8, 6.52], [7.87, 2.24, 10.09], [8.15, 1.82, 1.78], [8.52, 10.67, 0.09], [9.03, 8.32, 5.2], [3.2, 1.77, 4.18], [9.74, 2.03, 7.91], [10.27, 3.47, 3.19], [4.1, 0.83, 7.78], [3.15, 7.75, 5.54], [3.88, 3.46, 6.73], [0.42, 7.34, 6.18], [10.99, 1.02, 1.62], [3.32, 1.31, 1.79], [3.23, 6.94, 1.73], [4.52, 8.88, 3.72], [2.04, 9.37, 3.32], [3.95, 9.95, 1.5], [5.61, 7.38, 6.34], [5.14, 5.16, 7.83], [5.45, 3.24, 3.29], [3.66, 10.78, 5.44], [4.87, 7.99, 11.05], [1.08, 9.73, 7.41], [0.26, 4.35, 5.62], [6.82, 9.39, 4.98], [5.89, 4.84, 5.5], [6.87, 9.35, 1.74], [0.14, 0.05, 9.88], [4.36, 3.04, 9.35], [7.86, 3.49, 6.08], [2.14, 4.02, 2.96], [8.65, 10.81, 6.51], [9.99, 2.29, 5.43], [6.92, 1.86, 7.64], [10.35, 4.36, 8.17], [1.4, 6.57, 3.69], [10.5, 2.74, 10.58], [10.02, 5.93, 3.84], [5.53, 0.36, 3.35], [5.89, 0.78, 0.43], [3.68, 8.93, 7.73], [8.89, 5.15, 10.33], [7.47, 4.33, 8.43], [9.16, 8.16, 2.23], [10.57, 8.68, 10.83], [7.0, 7.11, 3.63], [2.87, 6.08, 7.38], [7.88, 1.62, 4.43]], "Ta": [[6.2, 5.5, 3.54], [3.44, 1.61, 6.14], [5.43, 9.77, 0.47], [4.41, 6.23, 0.39], [3.34, 4.44, 8.61], [9.22, 3.51, 9.46], [3.63, 2.99, 2.61], [4.39, 6.06, 6.11], [7.48, 6.1, 9.42], [2.87, 7.71, 3.43], [8.46, 1.54, 6.56]]}}, "density": {"method": "The volume that VASP's r²SCAN+rVV10 gave after the learned potential's quench.", "known_error": "It was 4% from the measured density (root mean square) in 45 oxide glasses and dense films.", "g_per_cm3": 6.23}, "thermal_conductivity": {"method": "Calculated by the harmonic theory of Allen and Feldman, in r²SCAN+rVV10 without spin, by our plane-wave PAW DFT code. That relaxed the cell's atoms again at its volume, to 0.003 eV/Å, and found its force constants by perturbation theory, at 500 eV and Γ. They were interpolated to 4×4×4 wavevectors, with the long-ranged forces of the Born charges. A mode's diffusivity sums its couplings to the others by the heat flux, and we gave that sum's delta function a Gaussian's standard deviation of 1.1 meV, which is four spacings of the lower half of the modes. The modes have Bose–Einstein statistics, and the structure is frozen at every temperature. Anharmonicity, the long free paths of sound waves, any electrons' heat and a film's interfaces are left out.", "known_error": "It usually reads low, and it failed its check on films. For about 55 bulk oxide glasses at room temperature, it gave a median 0.8 of the measured value, and 0.65 to 1.1 for eight in ten. About a quarter of those were measured as diffusivities, which we multiplied by our own heat capacities. For 19 oxide and nitride films the median was 0.8 too, but that range was 0.5 to 1.6, and it predicted the changes between one laboratory's films no better than assuming none. In–Zn and In–Ga–Zn oxides read 0.45 to 0.75, and no oxide of Hf or Zr could be checked. Other temperatures are nearly unchecked, and the cold values can be much lower still, as Si₃N₄'s was at 100 K.", "at_300_k_w_per_m_k": 0.669, "along_x_y_and_z_at_300_k_w_per_m_k": [0.612, 0.685, 0.71], "by_temperature_w_per_m_k": {"100 K": 0.338, "150 K": 0.461, "200 K": 0.552, "250 K": 0.619, "300 K": 0.669, "400 K": 0.735, "500 K": 0.774, "600 K": 0.798}}, "dielectric_response": {"method": "Perturbation theory in r²SCAN+rVV10 by our DFT code, on a shifted 2×2×2 mesh, with the ions' part from the harmonic modes at Γ. One soft mode can dominate that part in a cell.", "known_error": "These weren't themselves checked against measurements. In 356 oxide cells both constants were a median 2% above those of a method in VASP, whose static constant erred by about 25% against measured oxides. That one was 1.6 to 1.8 times too high for five of nine films with much La or Zr, and only 0.4 to 0.6 of the four highest measured constants, those of Nb₂O₅, SrTa₂O₆, LaLuO₃ and a bismuth borate.", "electronic_dielectric_constant": 4.12, "static_dielectric_constant": 16.6, "mean_born_charges_e": {"Ge": 3.9, "Hf": 5.31, "Nb": 5.81, "O": -2.35, "Ta": 5.96}}, "run_times": ["r²SCAN+rVV10 relaxation, perturbation theory with a field and Allen–Feldman sums in our DFT code (97 atoms): 740 s on 16 vCPUs (AMD EPYC)."]}